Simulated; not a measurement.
{"formula": "La3IrPd", "space_group": "C2/m", "property": "orbital make-up of the electronic states", "method": {"name": "r²SCAN, with Löwdin's projections of the states", "program": "our DFT code", "known_error": "In our tests on 61 crystals, our DFT code and VASP agreed within 0.05 eV on a centre and 1 point on a share nine times in ten, but another choice of orbitals often changes a share by 10 to 60% of itself, and typically moves a centre by 0.1 eV, or by 0.3 for an early metal's d and 0.7 for a metal's p."}, "notes": ["Our DFT code projects the states on free atoms' orbitals, made orthogonal by Löwdin's method, and our own script averages over energy, so counts and shares are approximate.", "A shell's centre is the mean energy of the middle 80% of its filled states, over all its element's atoms, and its marks are the means around their 10% and 90% points. Its count includes its share of the bonds, so a formally empty shell has one too.", "Energies are from the Fermi level, and states are counted down to −12 eV, or −17 for La 5d. A shell may have gaps between its marks, so its centre is a mean and needn't be a level. Weight in a distant band can pull a mark far out, and the centre too.", "Densities of states are of both spins, and are converged to about 5%, except beside narrow peaks and in dips. Those at the Fermi level are averaged over about 0.1 eV, so beside a steep edge they take in its tail.", "The rest of the states lies in shells that aren't named, such as most elements' outer s, or in no orbital, as between the atoms. Most metals' empty p shells aren't projected on, so their neighbours' counts and shares take in part of that weight.", "The d shell of La is wide enough to take in part of the neighbours' states, so its weight in the filled states and at the Fermi level can be too high.", "The f shell of La is empty in the free atom, so its count is mixed in from other states, and its weight in the filled states and at the Fermi level depends much on the projection.", "These states are calculated without spin–orbit coupling, which would split Ir 5d."], "values": {"filled_shells": {"La 5d": {"electrons_per_atom": 2.0, "centre_eV": -2.12, "lower_mark_eV": -3.9, "upper_mark_eV": -0.3}, "La 4f": {"electrons_per_atom": 0.2, "centre_eV": -2.34, "lower_mark_eV": -3.7, "upper_mark_eV": -0.3}, "Ir 5d": {"electrons_per_atom": 8.0, "centre_eV": -2.81, "lower_mark_eV": -3.6, "upper_mark_eV": -2.2}, "Pd 4d": {"electrons_per_atom": 9.2, "centre_eV": -3.63, "lower_mark_eV": -4.1, "upper_mark_eV": -2.8}}, "states_at_the_fermi_level_per_eV_per_atom": 0.79, "mean_states_per_eV_per_atom_in_ranges_from_the_fermi_level": {"−1.5 to 0 eV": 0.51, "−0.3 to 0 eV": 0.62, "0 to 0.3 eV": 0.81, "0 to 1.5 eV": 1.32}, "shares_at_the_fermi_level_percent": {"La 5d": 66, "La 4f": 7, "Ir 5d": 3, "Pd 4d": 2, "the rest": 22}, "states_at_the_fermi_level_per_eV_per_atom_of_its_element": {"La 5d": 0.87, "La 4f": 0.086, "Ir 5d": 0.12, "Pd 4d": 0.096}}, "structure": {"cell": {"a": 15.029, "b": 4.341, "c": 9.923, "beta": 106.37}, "sites": [["La", "4i", 0.0312, 0, 0.3034], ["La", "4i", 0.3124, 0, 0.3673], ["La", "4i", 0.3563, 0, 1.0004], ["Ir", "4i", 0.1635, 0, 0.8139], ["Pd", "4i", 0.3326, 0, 0.6865]], "relaxed_in": "r²SCAN", "starting_structure": "a calculated one from the Alexandria database"}, "ground_state": {"method": "r²SCAN", "program": "our DFT code", "energy_above_hull_meV_per_atom": 50, "magnetic_order": "none"}, "notes_on_the_results": {"notes": ["Within 1.5 eV of the Fermi level the density of states, per eV and atom and averaged over about 0.1 eV, is highest (1.76) at +0.95 eV. Within 1.5 eV of the Fermi level it is lowest (0.22) at the lower end of that range."]}, "run_times": {"this_property": ["Our DFT code, r²SCAN single point with density of states (10 atoms, 324 k-points, 1,792-point k-mesh for the density of states): 80 s on 16 vCPUs (AMD EPYC)."]}}